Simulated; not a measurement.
{"material": "amorphous SiO₂/largely crystalline HfO₂ with an oxide layer of Po, at 3.6×10¹⁴ cations/cm²", "family": "thinner and thicker dipole layers between amorphous silica and largely crystalline hafnia", "design": {"dopant": "Po", "codopant": null, "share": 50, "cations": 4}, "added_cations_1e14_per_cm2": {"Po": 3.63}, "method": "Learned potentials made this structure. NEP89 quenched the two films, and PET-MAD relaxed them, and then, with every mass set to 25 u, melted the middle of the stack at 5000 K, held it at 3200 K for 4.5 ps, cooled it to 1400 K in 9 ps and then to 100 K, and relaxed it. r²SCAN at 500 eV (PAW, Γ point, dipole correction) then relaxed it for up to 12 steps, towards 0.12 eV/Å. Atoms tagged 0 stayed where the potentials put them, and those tagged 2 moved as one body. The undoped stacks' and crystalline oxides' values were calculated beforehand in the DFT code, with the same PAW files. A threshold shift is the vacuum step of a blank, which is the same stack with a layer of HfO₂, less this stack's. The blank's layer has as many cations as this one. What HSE06 adds to the blank is taken from a blank with eight. No cell was tested for whether bonds still join the silica to the hafnia.", "check_against_measurements": "At this dose the method failed its check. With La, Al and Y, mean shifts from the blank were 0.165 V off, where predicting no shift gives 0.166, though the three came out in the measured order. From the stack with no layer, which wasn't the check's zero, they were 0.05 V off. The measured values were interpolated or scaled from other doses, and the other elements and quantities are unchecked at this one. No measured shift was compared for Po.", "limits": "There is no silicon channel, gate metal or fixed charge, and the layer was put at the interface by hand. The potentials have no explicit long-range electrostatics. PET-MAD's energies favour large dipoles more than r²SCAN's do, so it probably exaggerates differences between layers. The slab's free faces can set its gap. The melt's height is fixed by an assumed volume for each oxide, which the added thickness mostly repeats.", "note": "This is one small glass. Its step scatters from glass to glass by 0.6 to 1.2 V, depending on the layer, so only the mean of many is a prediction. A state's shares are as the DFT code divides it among the atoms, and another division would give other shares.", "zero_of_the_shifts": "The blank only adds HfO₂ to HfO₂, which should shift nothing, yet its vacuum step lies 0.21 ± 0.05 V from that of the stack with no layer, for an unknown cause. So the zero of these shifts is unsure by about that much, and those from the blank were mostly more negative than the measured ones.", "threshold_shift_of_all_cells_V": {"mean": -0.795, "standard_error": 0.072, "cells": 125, "mean_from_the_stack_with_no_layer": -0.567}, "r2SCAN": {"vacuum_step_hafnia_less_silica_eV": -1.121, "slab_gap_eV": 3.763, "highest_filled_state_shares": {"O": 0.95, "Si": 0.0, "Hf": 0.04, "Po": 0.01}, "lowest_empty_state_shares": {"O": 0.46, "Si": 0.01, "Hf": 0.07, "Po": 0.45}, "threshold_shift_V": -0.55, "largest_force_left_eV_per_angstrom": 0.655, "dopants": {"Po": {"effective_coordination_number": 4.16, "oxygen_bond_angstrom": 2.116, "share_of_its_oxygens_on_Si": 0.33, "share_of_its_oxygens_on_Hf": 0.72}}, "Si_O_Si_bridges": 42, "oxygens_on_one_Si": 12, "O_O_bonds": 0}, "structure_from_the_learned_potentials": {"cell_angstrom": [10.5, 10.5, 28.0], "elements": "O Si O O O O O O O O O O O Si Si Si O O Si Si O O O O Si Si O Si Si O Si O Si O O O O Si O Si Si O O O Si O O O O O Si O O O O O O O Si O Si O Si O O Si Si Si Si O O O Hf O O Hf Hf O O O O O O O O O O O O Hf O O O Hf O Hf O O O O O O Hf O Hf O O Hf Hf Hf O O Hf O O O Hf Hf O O O O Hf O Hf Hf O Hf O Hf O Hf O O Hf Hf O O O Hf O O O Hf O Po Po O Po O O O Po O O O", "tags": "011001110001000011001101111100011001001110000010100101100001111000110011111211222221112122211112112122211122112122221122112121221122211222111212111111111111", "positions_angstrom": [[9.02, 7.674, 6.16], [9.834, 0.347, 11.533], [3.493, 7.245, 10.559], [6.569, 7.898, 8.77], [5.704, 0.952, 7.812], [2.965, 8.551, 12.589], [5.632, 8.48, 16.951], [2.429, 1.754, 9.865], [7.184, 9.766, 6.223], [5.627, 4.313, 5.594], [6.888, 3.154, 7.479], [1.294, 3.508, 11.527], [9.786, 10.264, 6.12], [10.114, 6.482, 6.498], [3.222, 9.884, 6.441], [6.782, 3.162, 5.851], [9.655, 9.354, 10.819], [2.243, 6.217, 13.794], [4.653, 4.762, 6.86], [9.652, 3.538, 6.135], [7.062, 8.88, 14.177], [1.209, 5.99, 10.588], [3.261, 10.345, 7.993], [5.536, 2.983, 9.842], [6.272, 6.9, 16.749], [2.575, 6.19, 9.795], [2.219, 9.695, 10.215], [0.699, 5.675, 14.161], [9.175, 4.836, 8.757], [6.327, 1.685, 5.36], [5.993, 0.391, 6.288], [9.217, 1.07, 10.157], [3.332, 8.78, 10.989], [0.166, 2.249, 5.993], [3.303, 5.57, 6.436], [3.065, 1.738, 12.471], [5.41, 5.811, 7.826], [2.508, 6.942, 6.852], [4.783, 9.382, 10.563], [4.791, 4.338, 10.518], [8.706, 10.062, 9.657], [2.224, 7.022, 8.445], [3.272, 8.268, 6.36], [9.987, 6.098, 8.09], [8.67, 9.215, 6.651], [1.891, 0.118, 5.819], [7.129, 10.146, 10.01], [4.352, 3.371, 7.697], [6.86, 7.942, 11.414], [10.084, 5.055, 5.688], [0.534, 0.724, 6.523], [9.707, 4.427, 10.237], [1.067, 7.062, 6.141], [0.812, 0.934, 11.839], [7.114, 6.597, 15.439], [8.748, 9.251, 8.272], [8.274, 3.358, 5.279], [9.363, 3.619, 7.718], [5.638, 2.512, 8.285], [4.582, 3.951, 12.052], [6.265, 8.809, 10.205], [3.655, 8.118, 15.106], [0.373, 4.815, 11.29], [4.597, 10.316, 5.72], [0.81, 0.624, 8.152], [6.348, 6.304, 9.026], [1.912, 2.053, 11.382], [3.412, 7.352, 13.694], [2.168, 0.381, 9.042], [7.698, 5.417, 9.021], [5.695, 5.689, 10.393], [3.385, 4.777, 9.765], [0.121, 7.802, 16.669], [4.696, 10.484, 13.478], [7.17, 9.253, 19.08], [1.903, 0.978, 22.288], [1.764, 10.358, 18.58], [7.094, 3.929, 19.124], [3.652, 7.376, 22.72], [3.652, 10.183, 22.661], [7.151, 10.185, 22.668], [7.154, 2.127, 22.719], [3.652, 4.934, 22.666], [3.775, 8.937, 18.942], [5.248, 3.3, 17.231], [1.756, 6.367, 17.134], [8.892, 4.981, 20.712], [1.815, 8.918, 17.169], [8.901, 7.702, 20.905], [8.902, 0.98, 22.291], [5.401, 10.229, 20.707], [0.111, 9.068, 19.114], [0.156, 4.13, 19.03], [5.416, 10.082, 18.569], [9.66, 6.638, 17.888], [1.903, 6.228, 22.293], [5.496, 0.708, 16.89], [10.413, 5.377, 12.732], [8.891, 10.229, 20.707], [1.7, 1.714, 15.405], [7.15, 4.936, 22.674], [5.401, 4.98, 20.711], [5.404, 0.979, 22.292], [2.108, 3.392, 17.176], [5.291, 4.853, 18.554], [3.49, 0.073, 15.838], [3.652, 2.124, 22.718], [0.153, 3.565, 21.193], [0.259, 2.883, 16.348], [2.033, 4.888, 18.579], [1.9, 4.976, 20.71], [8.948, 3.738, 17.014], [3.654, 8.814, 21.19], [1.903, 2.45, 20.901], [5.402, 7.701, 20.907], [1.9, 10.225, 20.705], [3.402, 7.532, 17.32], [8.796, 5.03, 18.564], [0.15, 10.184, 22.658], [0.153, 7.376, 22.718], [3.425, 0.985, 18.378], [3.634, 6.242, 18.863], [0.153, 8.813, 21.189], [4.574, 2.556, 14.784], [7.152, 3.57, 21.195], [9.016, 10.23, 18.515], [7.154, 7.378, 22.721], [3.653, 3.565, 21.192], [0.208, 0.996, 18.075], [8.875, 10.275, 14.806], [0.154, 2.125, 22.717], [8.901, 6.23, 22.296], [5.405, 2.452, 20.907], [4.857, 6.073, 16.734], [5.41, 9.891, 15.208], [5.403, 6.229, 22.296], [8.902, 2.453, 20.904], [0.151, 4.934, 22.664], [0.356, 9.609, 14.919], [3.655, 2.081, 16.659], [3.641, 3.755, 19.163], [1.902, 7.699, 20.903], [9.319, 1.543, 15.646], [7.152, 8.819, 21.192], [7.661, 1.232, 18.169], [2.095, 0.041, 14.306], [6.901, 7.044, 13.323], [10.439, 6.874, 14.934], [7.228, 2.307, 16.533], [9.061, 0.369, 12.92], [6.943, 6.247, 18.082], [4.882, 6.791, 13.24], [5.053, 2.023, 12.946], [7.016, 0.664, 15.0], [9.033, 9.259, 16.724], [0.58, 4.306, 15.019]]}, "structure_after_r2SCAN": {"cell_angstrom": [10.5, 10.5, 28.0], "elements": "O Si O O O O O O O O O O O Si Si Si O O Si Si O O O O Si Si O Si Si O Si O Si O O O O Si O Si Si O O O Si O O O O O Si O O O O O O O Si O Si O Si O O Si Si Si Si O O O Hf O O Hf Hf O O O O O O O O O O O O Hf O O O Hf O Hf O O O O O O Hf O Hf O O Hf Hf Hf O O Hf O O O Hf Hf O O O O Hf O Hf Hf O Hf O Hf O Hf O O Hf Hf O O O Hf O O O Hf O Po Po O Po O O O Po O O O", "tags": "011001110001000011001101111100011001001110000010100101100001111000110011111211222221112122211112112122211122112122221122112121221122211222111212111111111111", "positions_angstrom": [[9.02, 7.674, 6.16], [9.767, 0.496, 11.449], [3.448, 7.258, 10.612], [6.569, 7.898, 8.77], [5.704, 0.952, 7.812], [2.891, 8.72, 12.527], [5.544, 8.928, 16.828], [2.465, 1.751, 9.863], [7.184, 9.766, 6.223], [5.627, 4.313, 5.594], [6.888, 3.154, 7.479], [1.274, 3.534, 11.504], [9.786, 10.264, 6.12], [10.114, 6.482, 6.498], [3.222, 9.884, 6.441], [6.782, 3.162, 5.851], [9.53, 9.454, 10.868], [2.179, 6.337, 13.659], [4.653, 4.762, 6.86], [9.652, 3.538, 6.135], [7.109, 9.247, 14.164], [1.179, 5.992, 10.558], [3.261, 10.345, 7.993], [5.525, 3.009, 9.845], [6.172, 7.365, 16.723], [2.559, 6.208, 9.802], [2.128, 9.674, 10.16], [0.639, 5.839, 14.098], [9.175, 4.836, 8.757], [6.327, 1.685, 5.36], [5.993, 0.391, 6.288], [9.188, 1.126, 10.015], [3.272, 8.821, 10.938], [0.166, 2.249, 5.993], [3.303, 5.57, 6.436], [3.021, 1.777, 12.47], [5.41, 5.811, 7.826], [2.508, 6.942, 6.852], [4.702, 9.426, 10.453], [4.779, 4.382, 10.499], [8.648, 10.104, 9.626], [2.224, 7.022, 8.445], [3.272, 8.268, 6.36], [9.987, 6.098, 8.09], [8.67, 9.215, 6.651], [1.891, 0.118, 5.819], [7.061, 10.21, 9.92], [4.352, 3.371, 7.697], [6.75, 8.076, 11.418], [10.084, 5.055, 5.688], [0.534, 0.724, 6.523], [9.684, 4.417, 10.236], [1.067, 7.062, 6.141], [0.778, 0.963, 11.753], [7.08, 6.982, 15.475], [8.748, 9.251, 8.272], [8.274, 3.358, 5.279], [9.363, 3.619, 7.718], [5.638, 2.512, 8.285], [4.545, 4.045, 12.04], [6.204, 8.872, 10.142], [3.093, 8.407, 15.053], [0.342, 4.835, 11.282], [4.597, 10.316, 5.72], [0.81, 0.624, 8.152], [6.348, 6.304, 9.026], [1.889, 2.072, 11.362], [3.252, 7.558, 13.663], [2.168, 0.381, 9.042], [7.698, 5.417, 9.021], [5.69, 5.727, 10.397], [3.385, 4.81, 9.732], [-0.016, 8.2, 16.453], [4.677, 10.615, 13.534], [7.025, 9.84, 18.948], [1.781, 1.503, 22.18], [1.653, 10.843, 18.47], [6.994, 4.4, 18.986], [3.53, 7.902, 22.611], [3.53, 10.709, 22.552], [7.028, 10.711, 22.56], [7.031, 2.652, 22.61], [3.53, 5.459, 22.557], [3.572, 9.384, 18.834], [5.236, 3.8, 17.067], [1.577, 6.855, 17.092], [8.77, 5.506, 20.604], [1.634, 9.442, 16.979], [8.779, 8.227, 20.796], [8.779, 1.505, 22.182], [5.278, 10.754, 20.598], [0.024, 9.627, 19.009], [0.056, 4.601, 18.887], [5.174, 10.58, 18.489], [9.462, 7.152, 17.732], [1.78, 6.754, 22.184], [5.657, 1.234, 16.92], [10.355, 5.434, 12.695], [8.769, 10.754, 20.598], [1.774, 1.832, 15.604], [7.028, 5.462, 22.565], [5.279, 5.506, 20.603], [5.281, 1.504, 22.184], [2.126, 3.822, 17.092], [5.187, 5.318, 18.453], [3.698, 0.292, 15.994], [3.53, 2.65, 22.61], [0.031, 4.09, 21.084], [0.232, 3.156, 16.427], [1.939, 5.33, 18.47], [1.778, 5.501, 20.602], [8.906, 4.23, 16.876], [3.532, 9.339, 21.081], [1.781, 2.975, 20.792], [5.28, 8.227, 20.798], [1.777, 10.75, 20.597], [3.236, 8.002, 17.225], [8.699, 5.505, 18.438], [0.028, 10.709, 22.55], [0.031, 7.902, 22.61], [3.445, 1.421, 18.353], [3.505, 6.701, 18.744], [0.031, 9.339, 21.08], [4.551, 2.716, 14.698], [7.03, 4.095, 21.087], [8.857, 10.694, 18.417], [7.032, 7.903, 22.612], [3.531, 4.09, 21.084], [0.206, 1.566, 17.957], [8.887, 10.745, 14.689], [0.032, 2.65, 22.609], [8.779, 6.756, 22.187], [5.282, 2.977, 20.798], [4.741, 6.57, 16.643], [5.608, 10.374, 15.227], [5.281, 6.755, 22.188], [8.78, 2.978, 20.796], [0.029, 5.46, 22.555], [0.23, 9.827, 14.726], [3.66, 2.48, 16.604], [3.568, 4.222, 19.057], [1.78, 8.224, 20.794], [9.38, 1.988, 15.469], [7.03, 9.344, 21.084], [7.909, 1.883, 18.017], [2.209, 0.085, 14.559], [6.868, 7.39, 13.412], [10.374, 7.081, 14.805], [7.21, 2.861, 16.449], [8.929, 0.747, 12.77], [6.799, 6.754, 18.083], [4.824, 7.124, 13.494], [4.997, 2.121, 12.876], [7.028, 1.221, 14.837], [8.929, 9.759, 16.613], [0.597, 4.521, 15.009]]}, "run_times": ["melt and quench of 2 cells with the learned potential PET-MAD, 64 runs (156 atoms): 1,996 to 5,693 s each on 4 vCPUs (AMD EPYC, Intel Xeon).", "r²SCAN relaxation, 128 runs (156 atoms): 351 to 2,498 s each on 16 vCPUs (AMD EPYC, Intel Xeon).", "HSE06 single point, 4 runs (156 atoms): 860 to 1,402 s each on 16 vCPUs (AMD EPYC, Intel Xeon)."]}